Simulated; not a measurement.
{"step": "Al(CH3)2Cl* → Al(CH3)Cl* + CH3*", "covered_by": "CO*, 8 in the cell, or 8.5 a nm²", "face": "NiAl(110)", "about": "Part of a network of reactions for the thermal atomic layer deposition of NiAl on itself. The slab was cut from the crystal at rev-vdW-DF2's lattice (a = 2.881 Å), and is 6.2 Å thick, with its lowest 50% of atoms held and Al and Ni outermost. In rev-vdW-DF2 it had the lowest surface energy of 8 endings of 5 low-index faces that aren't polar, each in its smallest cell, at chemical potentials midway between those of the film's equilibria with its two neighbouring solids. In rev-vdW-DF2's tests of this slab with Cl, CO and an adatom, a finer k-mesh than the energies' moved an energy of adsorption by up to 0.02 eV (1.2%), a wider cell (where the site was the same) by 0.01 eV (1.1%), and more held layers by 0.04 eV (2.9%), where the percentages are of those energies' mean size.", "method": "Plane-wave PAW DFT in our DFT code. rev-vdW-DF2 made the structures and vibrations, from starts that learned potentials proposed, and r²SCAN+rVV10, optB88-vdW and RPBE are single points on those structures. optB88-vdW is close kin to rev-vdW-DF2, so their agreement shows little. RPBE has no dispersion, so it binds large fragments too weakly, to the slab and to each other. A star marks what is adsorbed. Energies are electronic, with no zero-point energy unless they say so. PET-MAD ran with D3 dispersion. The slab is Al32Ni32, with its lowest 32 atoms held, in a cell of 0.94 nm² by 25 Å, with a dipole correction. Its k-mesh is 2×2 shifted for structures and 3×3 for energies, which are extrapolated from a Gaussian smearing of 0.2 eV. Each energy had a search for lower electronic states. rev-vdW-DF2's also tested for a magnet, and the other methods have spin only where it found one. In a bond or a structure the slab's atoms are marked (s) and the layer's (l), and z is from the slab's highest atom under the layer alone. Atoms count as bonded within 1.22 times the sum of their covalent radii plus 0.1 Å, and hollows of different stacking aren't told apart. Wavenumbers are with the slab held still, so by the reduced mass the stretch of a bond to one of its atoms is too low, by up to about half where that atom is much the lighter. The layer is held still too, so the stretch of a heavy atom's bond to one of its light atoms can be several times too low. The layer's copies are spectators, and whatever the equation names is added to them. Every structure has that same count, which stay whole on the slab but are arranged anew, and its energy is taken against the layer alone, as its own search arranged it, which needn't be the lowest way. What is added can squeeze the spectators into the rest of a small cell, which can cost more than on a wide face at this coverage. Only a metal atom that is added, bare or in a complex, may bond to spectators, and not if one of its ligands is their like. Any other bond to one counts as another species, and so as another step. Whether such a layer would form, or last at a process's temperature, isn't tested here. Each reactant and product is at its lowest found, in a cell of its own with the whole layer. But Al(CH3)2Cl* was sought by landing the free molecule, so a lower form may lie behind a barrier. A path may pass through such a form, and the values still count from the given one.", "the_layer_alone_in_rev-vdW-DF2": {"copies_by_their_bonds": {"C to 1 Ni": 8}}, "search": "The learned potential PET-MAD began 18 scans and 40 guesses with the bonds half made, tried tops in 64 further arrangements of the spectators, and refined the lowest. DFT tried 2 of its lowest paths, and a lower one may exist. Moves between sites, of the spectators too, are taken to be faster than the step.", "known_errors": ["Against 15 barriers of small molecules on Ru, Rh, Ir and NiAl, derived from measurements (three are those of functionals that match molecular beams, one of them RPBE), the mean absolute error was 0.41 eV (46% of the mean size) in rev-vdW-DF2, 0.50 (55%) in r²SCAN+rVV10, 0.35 (39%) in optB88-vdW and 0.16 (18%) in RPBE. On average rev-vdW-DF2 put the 7 from the gas 0.56 eV (77%) too low, the 5 splittings on the surface 0.29 eV (31%) too low and the 3 recombinations 0.28 eV (22%) too high. In rev-vdW-DF2, 29 differences between them of over 0.2 eV (0.87 on average) were 58% off, and 86% had the right sign. So rev-vdW-DF2 missed our pass mark (0.2 eV and 25%, with differences under 50% off and 85% right in sign). RPBE met it. Trends between faces are barely tested. No measured case had a halogen, a precursor or a large ligand, or was on Mo or a silicide.", "In all 26 whole reactions that were checked against tabulated enthalpies (of metal halides, carbonyls and RuO₄), all four methods put the way from the gaseous precursor to the film too far uphill, by a mean 1.6 to 1.9 eV a molecule (47% to 57% of the mean size). Their spread doesn't show this error, and how it's shared among the steps is unknown.", "That check is of clean faces. Among spectators only two values were checked, water's binding among O on Ru and CO's barrier to burning among O on Rh (with 0.44 of a layer, against the measured 0.5), and the mean absolute error was 0.18 eV (20% of the mean size) in rev-vdW-DF2, 0.33 (37%) in r²SCAN+rVV10, 0.18 (21%) in optB88-vdW and 0.27 (30%) in RPBE. These are too few for a pass.", "A lower arrangement may exist. A fragment that is no step's reactant has seldom had such a start.", "Of 161 random states and tops on covered faces, a search twice as long from another seed found one lower by over 0.1 eV for 29 (18%), by 1.12 eV at most, and only a higher one for 25. It found one for 1 of the 2 that had none.", "In 14 random cases with no spin in the narrower cells, VASP's r²SCAN+rVV10 gave the saddles' heights over their two ends within 0.008 eV of this program's on average (1.0% of their mean size), and 0.04 eV at worst."], "outcome": "The top is a saddle that was converged on DFT's forces, with a negative curvature along its mode. DFT relaxations from its two sides gave the structures before and after it. Those could stop at 0.05 eV/Å, so either may be a shelf and no true minimum.", "top_above_the_reactants_eV": {"covered": {"rev-vdW-DF2": 0.75, "r²SCAN+rVV10": 0.79, "optB88-vdW": 0.72, "RPBE": 0.97, "range": "0.25 eV, 31% of their mean size (0.07 eV without RPBE)"}, "clean": {"rev-vdW-DF2": 0.27, "r²SCAN+rVV10": 0.26, "optB88-vdW": 0.29, "RPBE": 0.32}}, "top_above_the_free_molecule_eV": {"covered": {"rev-vdW-DF2": 0.17, "r²SCAN+rVV10": 0.12, "optB88-vdW": -0.04, "RPBE": 1.91, "range": "1.95 eV, 348% of their mean size (0.21 eV without RPBE)", "signs": "differ"}, "clean": {"rev-vdW-DF2": -0.89, "r²SCAN+rVV10": -1.02, "optB88-vdW": -0.92, "RPBE": 0.06}}, "rise_of_the_top_from_the_clean_face_eV": {"rev-vdW-DF2": 1.05, "r²SCAN+rVV10": 1.14, "optB88-vdW": 0.88, "RPBE": 1.85, "range": "0.97 eV, 79% of their mean size (0.26 eV without RPBE)", "signs": "agree"}, "rates": {"about": "By transition-state theory, at kT/h over the highest in free energy of the top and the two sides, with no tunnelling, diffusion or count of equivalent paths. Where two fragments meet, a constant is per site, and is to be multiplied by both coverages. The adsorbate's atoms vibrate harmonically on a rigid slab, with imaginary modes and those under 50 cm⁻¹ raised to that, which understates the entropy of what is loosely bound. They leave out the layer's own vibrations and the entropy of its arrangements. The products apart have no energy here, so no rise to them is counted.", "°C": [200, 300, 400], "forward": {"rev-vdW-DF2_zero_point_change_to_the_top_eV": 0.01, "rev-vdW-DF2_prefactor_over_the_top_at_300_°C_per_s": "2.6e+12", "log10_rate_constant_per_s": {"rev-vdW-DF2": [4.4, 5.8, 6.7], "r²SCAN+rVV10": [3.9, 5.4, 6.4], "optB88-vdW": [4.6, 6.0, 6.9], "RPBE": [2.0, 3.8, 5.1], "range": [2.6, 2.2, 1.8], "range_without_RPBE": [0.7, 0.6, 0.5]}}, "from_the_gas": {"about": "Of an ideal gas that is trapped at every collision, and then either leaves or takes this step, on 15 sites a nm². It assumes a free way to where the path begins, which may be a ready hole in the layer, so the real chance may be orders of magnitude lower.", "collisions_per_site_and_s_at_10_Pa": [8400.0, 7600.0, 7000.0], "log10_chance_per_collision_if_the_way_in_is_free": {"rev-vdW-DF2": [-8.9, -8.4, -8.0], "r²SCAN+rVV10": [-8.4, -7.9, -7.6], "optB88-vdW": [-6.7, -6.5, -6.4], "RPBE": [-27.4, -23.7, -21.0], "range": [20.7, 17.2, 14.6], "range_without_RPBE": [2.2, 1.9, 1.6]}}}, "in_rev-vdW-DF2": {"apart": {"Al(CH3)2Cl*": "Cl to 1 Al; Al to a spectator's O", "CH3*": "C to 1 Al"}, "along_the_path": {"before": {"eV_against_the_top_on_the_structures_mesh": -0.05, "parting_Al1–C6_Å": 2.35, "bonded": "C to 1 Al; Al to a spectator's O"}, "top": {"eV_against_the_top_on_the_structures_mesh": 0.0, "parting_Al1–C6_Å": 3.15, "bonded": "C to 1 Al; Al to a spectator's O"}, "after": {"eV_against_the_top_on_the_structures_mesh": -0.33, "parting_Al1–C6_Å": 4.08, "bonded": "C to 1 Al; Al to a spectator's O (×2)"}}, "at_the_top": {"bonds_to_the_slab_Å": {"C6–Al(s)": [2.03]}, "own_bonds_Å": {"Al1–C2": 1.93, "Al1–Cl10": 2.12}, "bader_charge_e": 0.19, "bader_charges_e": {"Al1": 2.34, "C2": -0.75, "C6": -0.61, "Cl10": -0.79}, "work_function_eV": {"the_layer_alone": 5.56, "with_it": 4.96}, "wavenumbers_cm-1": "40i 21i 31 87 123 126 133 220 277 330 392 437 506 598 662 685 693 706 1129 1194 1386 1400 1401 1404 2898 2948 2985 3018 3043 3080", "to_the_nearest_spectators_Å": ["Al1–O(l) 1.76", "H9–C(l) 2.58", "Al1–O(l) 2.85"], "structure_Å": "Al1 0.00 0.00 3.88; C2 -0.26 1.01 5.50; H3 -1.30 1.35 5.58; H4 0.38 1.91 5.48; H5 -0.01 0.42 6.40; C6 2.76 0.47 2.44; H7 1.73 0.73 2.74; H8 3.37 1.33 2.76; H9 3.08 -0.41 3.01; Cl10 0.86 -1.94 3.79; Al(s) 2.73 0.23 0.42; O(l) -0.67 0.80 2.46; C(l) 3.96 -2.42 1.66; O(l) -1.99 -1.74 2.80"}}, "notes": ["Al(CH3)2Cl* is bound differently on the clean face (Al to 1 Al and 1 Ni; Cl to 1 Al), so the two faces' values are of unlike states.", "The two faces' tops are bound in unlike ways, so their difference includes a change of path.", "In RPBE the reactant lies above the free molecule at this structure, so barriers and rates from that state mean little there."], "doubts": ["The barrier to getting through the layer from the gas has no estimate here, and may be what limits this step."], "run_times": ["a search for a fragment's layers with the learned potential PET-MAD (104 atoms): 2,151 s on 16 vCPUs (AMD EPYC).", "anneals by molecular dynamics, and relaxations with a learned potential, and not DFT (80 atoms): 96 s on one shared H100.", "relaxations with a learned potential, and not DFT (80 atoms): 1 s on one shared H100.", "rev-vdW-DF2 relaxation of a slab in our DFT code, 5 runs (80 atoms): 92 to 153 s each on 16 vCPUs (AMD EPYC).", "rev-vdW-DF2 single point on a slab in our DFT code, with a search for lower electronic states, 4 runs (80 to 90 atoms): 23 to 725 s each on 16 vCPUs (AMD EPYC, Intel Xeon).", "a search for a fragment's poses with the learned potential PET-MAD (74 atoms): 633 s on 16 vCPUs (AMD EPYC).", "a search for a step's saddles with the learned potential PET-MAD, 2 runs (74 to 90 atoms): 426 to 2,068 s each on 16 vCPUs (AMD EPYC).", "a search for a fragment's poses among spectators with the learned potential PET-MAD (90 atoms): 735 s on 16 vCPUs (Intel Xeon).", "rev-vdW-DF2 search for a saddle and its ends in our DFT code, with the learned potential PET-MAD choosing the steps (90 atoms): 560 s on 16 vCPUs (AMD EPYC).", "r²SCAN+rVV10 single point on a slab in our DFT code, with a search for lower electronic states, 2 runs (80 to 90 atoms): 148 to 212 s each on 16 vCPUs (AMD EPYC, Intel Xeon).", "optB88-vdW single point on a slab in our DFT code, with a search for lower electronic states, 2 runs (80 to 90 atoms): 31 to 150 s each on 16 vCPUs (AMD EPYC, Intel Xeon).", "RPBE single point on a slab in our DFT code, with a search for lower electronic states, 2 runs (80 to 90 atoms): 49 to 78 s each on 16 vCPUs (Intel Xeon).", "rev-vdW-DF2 force constants of an adsorbate by finite differences in our DFT code, 2 runs (90 atoms): 410 to 521 s each on 16 vCPUs (AMD EPYC, Intel Xeon)."]}